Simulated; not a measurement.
{"formula": "SrCu2O4", "space_group": "I4_1/a", "property": "pair of antisites", "of": {"defect": "Cu and Sr on each other's sites", "charge": 0}, "method": {"name": "r²SCAN supercell, relaxed in a fixed cell", "program": "dft", "known_error": "It wasn't checked against measurement; in our tests larger cells changed it by up to 0.52 eV, and may change it by more where the two atoms aren't neighbours or leave their sites."}, "notes": ["Two nearby atoms of unlike elements, from among Cu and Sr, were exchanged in a supercell of 84 atoms that repeats every 10.5 Å, and all atoms were relaxed in the fixed cell.", "Only the neutral defect was calculated, though in a crystal with a gap a charged one may cost less.", "The remaining notes are on the crystal's structure and ground state.", "In our tests on oxides and fluorides of Cu or Ag that is beyond divalent, the gap in r²SCAN was typically 45 to 65% narrower than HSE06's, which may itself be too wide."], "caution": "Some of these results are doubtful; see the notes after them.", "structure": {"origin_choice": 2, "cell": {"a": 5.954, "c": 9.464}, "sites": [["Sr", "4a", 0, 0.25, 0.125], ["Cu", "8d", 0, 0, 0.5], ["O", "16f", 0.1426, 0.0103, 0.3283]], "relaxed_in": "r²SCAN", "starting_structure": "a calculated one, made by putting other elements into a structure from the Materials Project or the Crystallography Open Database and relaxing it with the learned potential PET-OMat"}, "values": {"energy_to_exchange_two_nearby_atoms_eV": 5.1}, "ground_state": {"method": "r²SCAN", "program": "dft", "energy_above_hull_meV_per_atom": 0, "magnetic_order": "none"}, "notes_on_the_results": {"notes": ["Those differ slightly, which adds to the error of any difference between the runs, and can by itself fail a check.", "The cheapest pair is Cu–Sr (3.85 Å), whose exchange takes 5.10 eV.", "The mean distance to the atoms that were nearest to each site goes from 1.83 to 2.34 Å with Sr on Cu's site (4 O) and from 2.57 to 2.41 Å with Cu on Sr's site (8 O, which end at 1.92 to 3.15 Å). Those atoms are each site's nearest before the swap, and needn't be so afterwards. The distances that shorten by 0.4 Å or more, to under 3.6 Å, are 1 Cu–O from 2.54 to 1.92 Å, 1 Cu–O from 2.60 to 2.03 Å, 1 Cu–O from 2.60 to 2.16 Å, 1 Cu–O from 3.44 to 2.89 Å, 1 Cu–O from 3.77 to 3.27 Å, 3 O–O from 3.32 to 2.86 Å and 3 more, which may include new bonds. One O atom moves by 0.8 Å.", "The exchanged atoms' moments: Cu +0.6 μB, against +0.0 on its own site. Each is counted in a sphere whose size follows the atom's shortest bond, so part of a change can come from that. It has a moment of 2.00 μB. The crystal's gap in r²SCAN is 1.02 eV, and the swap leaves 1.0 empty states in it, about 0.4 eV above the valence band. Further empty levels lie down to about 0.1 eV under the conduction band, and its filled levels lie up to about 0.2 eV above the valence band.", "A learned potential (PET-OMat) gave DFT its first guesses, and found no other low minimum by pushing the atoms around this pair, leaving aside any in which it goes back. Also relaxed: Cu–Sr (3.53 Å) from a pushed guess, 0.04 eV higher; Cu–Sr (3.53 Å) from its first guess, 0.07 eV higher."]}, "run_times": {"this_property": ["The learned potential PET-OMat, relaxations of a supercell with an antisite pair (84 atoms, 2 defect positions): 61 s on 16 vCPUs (AMD EPYC).", "r²SCAN relaxation in a fixed cell, 7 runs (84 atoms, 8 k-points): from 37 s (5 steps) to 2.1 min (spin-polarised, 6 steps) on 16 vCPUs (AMD EPYC), summing to 8.8 min.", "r²SCAN single point, 8 runs (84 atoms, spin-polarised): from 51 s (8 k-points) to 3.3 min (3×3×3 k-mesh) on 16 vCPUs (AMD EPYC), summing to 14 min.", "r²SCAN single point, 2 runs (14 atoms): 9 s (48 k-points) and 18 s (162 k-points) on 4 vCPUs (AMD EPYC).", "r²SCAN single point (84 atoms, 8 k-points, spin-polarised): 3.8 min on 16 vCPUs (AMD EPYC).", "Together these used 7.3 vCPU-hours.", "Its runs, timed or not, include those on the perfect crystal."]}}